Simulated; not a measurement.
{"formula": "Ta2NiAl3", "space_group": "R-3m", "property": "plasma frequency and Fermi velocity", "method": {"name": "r²SCAN", "program": "The DFT code and BoltzTraP2 26.3.1", "known_error": "In our tests on 28 metals, its plasma frequencies missed the measured ones by 13% in the median and were mostly too high, most of all in the magnets Fe and FeSn, at 1.7 and 2.6 times the measured."}, "notes": ["BoltzTraP2 interpolated the bands from 670 irreducible k-points. The sums over the Fermi surface are at 300 K, without spin–orbit coupling. The plasma frequency is Drude's, unscreened. All electrons are taken to have one mean free path λ, which isn't calculated. Correlations that make electrons heavier are left out."], "values": {"plasma_frequency_eV": 3.53, "rms_fermi_velocity_1e5_m_per_s": 3.82, "resistivity_times_mean_free_path_1e-16_ohm_m2": 16.1, "lowest_plasma_frequency_eV": 3.39, "highest_plasma_frequency_eV": 3.79, "resistivity_times_mean_free_path_along_best_axis_1e-16_ohm_m2": 15.0, "resistivity_times_mean_free_path_along_worst_axis_1e-16_ohm_m2": 16.6}, "structure": {"cell": {"a": 5.078, "c": 11.777}, "sites": [["Ta", "6c", 0, 0, 0.3776], ["Ni", "3a", 0, 0, 0], ["Al", "9d", 0.5, 0, 0.5]], "relaxed_in": "r²SCAN", "starting_structure": "a calculated one, made by putting other elements into a structure from the Materials Project or the Crystallography Open Database and relaxing it with the learned potential PET-OMat"}, "ground_state": {"method": "r²SCAN", "program": "dft", "energy_above_hull_meV_per_atom": 11, "magnetic_order": "none"}, "notes_on_the_results": {"notes": ["The plasma frequency is 3.39 eV in the ab plane and 3.79 along c, with a root mean square of 3.53. On their own k-mesh, these sums have 0.48 states per eV and atom at the Fermi level.", "The resistivity times λ is 16.6 × 10⁻¹⁶ Ω m² in the ab plane and 15.0 along c, with a harmonic mean of 16.1.", "The remaining notes are on the crystal's structure and ground state.", "The crystal lies 11 meV per atom above another structure of this formula, one from Alexandria in space group P6_3/mmc."]}, "run_times": {"this_property": ["r²SCAN single point with band energies, 4 runs (6 atoms, 8×8×8 k-mesh): from 10 s (bands at 111 k-points) to 17 s (bands at 320 k-points) on 4 vCPUs (AMD EPYC), summing to 58 s.", "r²SCAN single point with band energies (6 atoms, 8×8×8 k-mesh, bands at 670 k-points): 7 s on 16 vCPUs (AMD EPYC).", "BoltzTraP2, band interpolation and Boltzmann transport, 3 runs (6 atoms, 4 bands): from 4 s (111 irreducible k-points) to 5 s (670 irreducible k-points) on 4 vCPUs (Intel Xeon), summing to 13 s.", "Together these used 6.6 vCPU-minutes."]}}